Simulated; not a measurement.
{"material": "amorphous Si₈₀Ba₂₀ oxynitride with 68% N", "family": "silicate glasses and oxynitrides", "design": {"base": "Si", "second": "Ba", "second_percent": 20, "third": null, "third_percent": 0, "fourth": null, "fourth_percent": 0, "nitrogen": 68}, "nominal_atomic_percent": {"Ba": 8.54, "N": 38.98, "O": 18.34, "Si": 34.14}, "method": "The learned potential PET-MAD-S 1.6 cooled 6 melts of about 103 atoms (starting temperature 3800 to 4300 K) at 83 to 94 K/ps, with its pressure corrected to DFT's, to 45% of their starting temperature, and then to 300 K in a few ps. r²SCAN+rVV10 then relaxed each glass's atoms and volume at 0 K. Springs kept the hot anions from pairing. So fast a quench leaves more disorder than a real glass has, and the composition may really crystallise or unmix. VASP then calculated the cells in r²SCAN+rVV10 at one k-point, without spin. A cell counts as relaxed if no force is over 0.15 eV/Å. A learned potential proposes how the ions follow a strain or a field, and directions in which it slides are pinned. That can leave one cell's modulus a fifth too high. The moduli are Voigt's averages, an upper bound. Neighbours are counted within 1.32 times the cation's usual distance to its three nearest anions, and their means are over the cations. The mean bond length averages each kind of bond's median. The formation energy is from the elements' crystals and molecules, whose runs had their own cutoff and k-meshes, with no correction. The electrons' responses are plain r²SCAN's. The spectrum is of independent electrons on a finer mesh, with the empty bands raised by HSE06's shift. Tauc's line is fitted where α is 30,000 to 200,000 per cm, and no gap is given where it ends well below the cells' lowest transitions. The index is at 633 nm, from ε∞ in a finite field, with that spectrum's dispersion.", "check_against_measurements": {"summary": "Against measurements on dense films and bulk glasses of oxides and oxynitrides, this method's mean error, and its root-mean-square error in a change, were: density 1% low and 5% (45 cases); Young's modulus 18% low and 21% (29 cases); index 1% high and 3% (34 cases); dielectric constant κ 3% low and 37% (76 cases); Tauc gap 13% low and 23% (31 cases, and 1 with no value). Over amorphous materials of all sorts, they were 1% high and 2% for 50 bond lengths, and 1% high and 13% for 53 coordination numbers. No formation energy or thermal conductivity was compared.", "properties": {"density": {"bar": "met", "least_change_taken_as_resolved": "12%"}, "Young's modulus": {"bar": "missed, with an error in a change of 21% (23% among films), against a bar of 11% and 64% for predicting no change", "least_change_taken_as_resolved": "26%"}, "refractive index": {"bar": "missed, with an error in a change of 4.1% among films, against a bar of 3.5% and 19% for predicting no change", "least_change_taken_as_resolved": "7%"}, "dielectric constant κ": {"bar": "missed, with an error in a change of 37% (45% among films), against a bar of 15% and 90% for predicting no change", "least_change_taken_as_resolved": "45%"}, "Tauc gap": {"bar": "missed, with an error in a change of 23%, against a bar of 9% and 39% for predicting no change", "least_change_taken_as_resolved": "26%"}, "mean bond length": {"bar": "missed, with an error in a change of 2.7% among films, against a bar of 2% and 22% for predicting no change", "least_change_taken_as_resolved": "4%"}, "mean coordination number": {"bar": "missed, with an error in a change of 13% (15% among films), against a bar of 10% and 69% for predicting no change", "least_change_taken_as_resolved": "17%"}}}, "density_g_per_cm3": {"mean": 3.549, "standard_error": 0.029, "cells": 6}, "youngs_modulus_gpa": {"mean": 117.823, "standard_error": 4.802, "cells": 6}, "refractive_index": {"mean": 1.88, "standard_error": 0.009, "cells": 4}, "static_dielectric_constant": {"mean": 9.521, "standard_error": 0.135, "cells": 4}, "tauc_gap_ev": {"mean": 4.389, "standard_error": 0.077, "cells": 4}, "mean_coordination": {"mean": 4.681, "standard_error": 0.039, "cells": 6}, "mean_bond_length_angstrom": {"mean": 2.096, "standard_error": 0.011, "cells": 6}, "formation_energy_ev_per_atom": {"mean": -1.723, "standard_error": 0.008, "cells": 6}, "reuss_lower_bound_on_youngs_modulus_gpa": 100.283, "neighbours": {"Ba": {"N": {"number": 4.642, "median_distance_angstrom": 2.918}, "O": {"number": 2.83, "median_distance_angstrom": 2.886}}, "N": {"Ba": {"number": 1.025, "median_distance_angstrom": 2.918}, "Si": {"number": 2.604, "median_distance_angstrom": 1.73}}, "O": {"Ba": {"number": 1.327, "median_distance_angstrom": 2.886}, "Si": {"number": 1.858, "median_distance_angstrom": 1.662}}, "Si": {"N": {"number": 2.976, "median_distance_angstrom": 1.73}, "O": {"number": 1.0, "median_distance_angstrom": 1.662}}}, "spectrum": {"note": "Near and below the gap it includes the defect states that so fast a quench leaves.", "photon_energy_ev": [3.4, 3.9, 4.4, 4.9, 5.4, 5.9, 6.4, 6.9, 7.4], "epsilon_2": [0.002, 0.013, 0.058, 0.204, 0.445, 0.818, 1.351, 1.887, 2.415]}, "notes_on_the_results": {"remarks": ["HSE06's highest filled and lowest empty levels at Γ, which may be a defect's, lie 3.70, 3.28, 3.36, 3.55 eV apart in the cells. It puts the six levels on each side of the gap 0.88 eV further apart, on average, than r²SCAN does.", "Tauc's line is fitted to the cells' mean r²SCAN spectrum of independent electrons, raised by that much, where α is 30,000 to 200,000 cm⁻¹. α first reaches 10,000 cm⁻¹ at 4.50 eV and 100,000 cm⁻¹ at 5.85 eV.", "The cells' own indices are 1.887, 1.888, 1.892, 1.853, and those cells' mean density is 3.534 g/cm³."]}, "run_times": ["melt and quench on the learned potential PET-MAD-S 1.6 (with VASP's single points, to correct its pressure), 6 runs (101 to 103 atoms): 7,009 to 13,855 s each on 4 vCPUs (AMD EPYC).", "r²SCAN+rVV10 relaxation in VASP, 6 runs (101 to 103 atoms): 303 to 1,878 s each on 16 vCPUs (AMD EPYC, Intel Xeon).", "r²SCAN response to a field in VASP, 4 runs (101 to 103 atoms): 1,448 to 1,922 s each on 16 vCPUs (AMD EPYC).", "r²SCAN+rVV10 force constants in VASP, 4 runs (101 to 103 atoms): 440 to 975 s each on 16 vCPUs (AMD EPYC, Intel Xeon).", "r²SCAN+rVV10 elastic constants in VASP, 6 runs (101 to 103 atoms): 697 to 2,012 s each on 16 vCPUs (AMD EPYC, Intel Xeon).", "HSE06 levels in VASP, 4 runs (101 to 103 atoms): 208 to 264 s each on 16 vCPUs (AMD EPYC, Intel Xeon).", "r²SCAN optical spectrum in VASP, 4 runs (101 to 103 atoms): 630 to 1,021 s each on 16 vCPUs (AMD EPYC)."]}